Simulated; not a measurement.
{"material": "amorphous Ta₂O₅", "defect": "Sb in place of Ta", "method": "These results are calculated by density functional theory, in the hybrid HSE06 unless a key names another functional. The film is modelled by 6 periodic cells, with no surface, which were chosen from 8 for a low energy and a wide gap. First the learned potential PET-MAD-S 1.6 quenched them from the melt at about 70 K/ps, with springs to keep hot anions from pairing. r²SCAN then aged each by keeping whichever of over 100 local disturbances lowered it, and r²SCAN+rVV10 relaxed it to zero stress. Plain r²SCAN then relaxed its atoms once more. Each site is a random Ta atom of a cell. The film only relaxes about the defect, and isn't melted or annealed with it, so an impurity that was there during growth may be bonded otherwise. Our plane-wave PAW DFT code relaxed each charge at fixed volume and spin, first in r²SCAN (500 eV) from distorted starts and from the neighbouring charges' structures, and then in HSE06 (450 eV) from the best of those, at Γ. Spin–orbit coupling and zero-point motion are left out. Charged cells have Kumagai and Oba's correction, and vertical levels that of Gake et al., both in our own code, with the film's dielectric constants from perturbation theory in r²SCAN, at Γ in one to three of its cells.", "known_error": "In our tests, mostly on vacancies, H and main-group guests in oxides and nitrides, a site's thermodynamic level in HSE06 moved by 0.05 eV in VASP at the same structures (root mean square), by 0.2 in a cell four times as large, and by 0.2 with 60% more starts, which moved a mean of six sites by 0.1. Most hardly moved, and a few by 1 eV or more. Those starts moved HSE06's vertical levels by 0.4 eV, and formation energies in both HSE06 and r²SCAN by 0.2, apart from two sites in Si₃N₄. Where we compared them, HSE06's gaps of such cells lay from about 1.5 eV under measured ones (SiO₂ and AlN) to about 1 over (Nb₂O₅), so whether a level near an edge is in a real film's gap isn't settled.", "check_against_measurements": "In HSE06, eleven vertical levels in amorphous oxides were 0.9 eV from measured absorption, photoemission and detrapping energies (root mean square), which misses our bar of 0.6, though an absorption also has the attraction that these leave out. The error in a change was 1.2 eV, against 2.1 for predicting none. HSE06's thermodynamic levels in two silicate glasses failed against redox potentials in melts: under 80% of pairs were in order, and changes were worse than predicting none. A melt compensates each charge and these cells don't, and the errors follow the defect's charge, by about 1 eV for each unit.", "definitions": "A level is the Fermi level at which two relaxed charges are equal in energy, whatever barrier lies between them. A vertical level keeps the atoms of its first charge, and has no attraction between electron and hole. Each method's edges are its own highest filled and lowest empty levels of the same cell with nothing added. They can be tail states, and they and the film's own traps can lie on the miscoordinated atoms that a fast quench leaves. U is the level at which a charge gains an electron less that at which it loses one. It is given only at sites where every carrier is on or beside the defect, and the spin on the Sb changes in both steps with no bond between anions made or broken, so its mean needn't be the difference of the mean levels. A carrier counts as spread if under about half of it lies in a sphere of 15 atoms' volume. So small a cell can't hold a shallow, hydrogen-like state. A state with no unpaired electron is spin-restricted. Each method has its own state of each charge, which is the lowest that it found, except that one with a spread carrier has to be 0.7 eV lower to count, and one with a carrier trapped elsewhere 0.5 eV. Charges that weren't tried can be lower, as the film itself can trap further carriers. A bond is any contact within 0.45 Å of the covalent radii's sum that no third atom bridges at over 80°. Formation energies have the Fermi level at the method's own valence edge, and exchange atoms with rhombohedral Sb and bcc Ta. They leave out what the glass itself gained, where undoing the defect shows a gain. If the Sb held all the change, its formal valence would be the charge plus 5. An atom's spin or share is that in its Voronoi cell.", "charges_tried": ["+1", "0", "−1", "−2"], "site": "1 of 6", "place_angstrom": [3.37, 2.61, 1.91], "bonds_of_the_Ta_that_was_there_in_r2scan": "O at 1.83, O at 1.85, O at 1.93, O at 1.95, O at 2.08 Å", "the_host_cells_atoms_by_number_of_bonds_in_r2scan": {"O": {"2": 53, "3": 22}, "Ta": {"5": 9, "6": 20, "7": 1}}, "structure_before_relaxing_made_from_the_r2scan_host": {"lattice_angstrom": [[11.413, -0.349, -0.217], [-0.349, 11.32, 0.13], [-0.217, 0.13, 11.125]], "positions_angstrom": {"O1": [8.39, 8.03, 9.64], "O2": [5.21, 3.06, 1.51], "O3": [7.69, 10.3, 8.72], "O4": [4.25, 1.83, 8.13], "O5": [6.27, 1.08, 4.28], "O6": [5.85, 6.81, 9.1], "O7": [4.13, 5.44, 6.31], "O8": [10.69, 1.02, 4.06], "O9": [8.63, 0.53, 6.04], "O10": [5.92, 9.08, 10.5], "O11": [3.2, 9.25, 10.87], "O12": [-0.06, 3.34, 7.17], "O13": [9.57, 10.36, 0.02], "O14": [6.86, 10.73, 1.04], "O15": [0.57, 10.47, 2.25], "O16": [1.5, 1.7, 1.94], "O17": [8.65, 8.27, 1.44], "O18": [6.28, 3.87, 9.94], "O19": [6.14, 5.51, 0.68], "O20": [3.11, 7.39, 8.04], "O21": [9.28, 5.94, 2.8], "O22": [1.87, -0.03, 10.65], "O23": [9.98, 3.54, 9.46], "O24": [7.25, 4.32, 3.04], "O25": [9.88, 3.52, 2.8], "O26": [8.43, 2.85, 4.96], "O27": [3.79, 1.83, 3.54], "O28": [4.26, 0.06, 5.82], "O29": [0.79, 9.4, 8.11], "O30": [2.76, 4.32, 2.14], "O31": [4.85, 0.27, 10.2], "O32": [7.99, 2.65, 7.74], "O33": [5.07, 8.6, 1.82], "O34": [8.62, 4.3, 0.26], "O35": [10.56, 4.83, 5.13], "O36": [10.38, 7.06, 7.51], "O37": [-0.1, 9.56, 10.89], "O38": [4.64, -0.11, 1.82], "O39": [7.36, 7.9, 7.12], "O40": [9.51, 7.58, 5.26], "O41": [2.03, 5.76, 4.74], "O42": [10.84, 8.05, 3.03], "O43": [1.51, 5.67, 7.2], "O44": [3.31, 2.27, -0.01], "O45": [3.38, 6.04, 10.67], "O46": [-0.06, 10.22, 5.11], "O47": [5.37, 9.81, 4.08], "O48": [7.79, 2.05, 1.37], "O49": [1.08, 4.5, 9.56], "O50": [0.58, 5.94, 2.25], "O51": [5.66, 3.14, 6.14], "O52": [4.26, 6.37, 3.05], "O53": [8.23, 5.36, 8.29], "O54": [10.3, 0.76, 1.53], "O55": [6.51, 0.71, 7.27], "O56": [1.75, 1.97, 8.68], "O57": [1.31, 8.18, 5.63], "O58": [0.87, 3.44, 4.14], "O59": [4.16, 7.89, 5.22], "O60": [0.0, 1.75, 10.65], "O61": [-0.08, 3.71, 1.16], "O62": [7.08, 7.5, 3.71], "O63": [2.76, 10.75, 8.67], "O64": [1.24, 7.51, 9.92], "O65": [10.34, 6.47, 0.13], "O66": [8.16, 1.45, 9.95], "O67": [2.15, 7.98, 2.87], "O68": [8.76, 9.84, 3.85], "O69": [7.89, 5.47, 5.55], "O70": [9.85, 9.88, 6.76], "O71": [5.2, 9.53, 7.87], "O72": [10.32, 0.97, 8.2], "O73": [2.59, 10.44, 4.03], "O74": [3.85, 4.58, 8.75], "O75": [2.52, 3.27, 6.22], "Ta76": [1.1, 9.34, 3.69], "Ta77": [4.61, 0.02, 3.74], "Ta78": [1.64, 9.44, 9.86], "Ta79": [-0.04, 2.52, 2.77], "Ta80": [3.16, 1.22, 9.7], "Ta81": [8.88, 4.51, 4.22], "Ta82": [5.29, 7.96, 3.55], "Ta83": [5.01, 10.03, 0.52], "Ta84": [5.13, 5.49, 10.12], "Ta85": [-0.27, 8.85, 6.7], "Ta86": [9.63, 10.88, 5.09], "Ta87": [9.72, 8.22, -0.1], "Ta88": [4.08, 3.7, 7.03], "Ta89": [6.92, 3.82, 1.33], "Ta90": [2.92, 6.97, 6.23], "Ta91": [0.11, 2.85, 9.08], "Ta92": [0.8, 4.33, 5.88], "Ta93": [10.36, 4.92, 1.32], "Ta94": [4.39, 11.24, 7.65], "Ta95": [8.16, 3.8, 9.28], "Ta96": [2.38, 6.06, 2.94], "Ta97": [8.63, 6.63, 6.84], "Ta98": [8.56, 0.57, 0.56], "Ta99": [8.53, 0.69, 8.09], "Ta100": [6.61, 8.67, 8.83], "Ta101": [0.32, 0.05, 0.55], "Ta102": [9.0, 7.9, 3.32], "Ta103": [2.12, 6.02, 9.21], "Ta104": [7.01, 1.89, 5.72], "Sb105": [3.37, 2.61, 1.91]}}, "gap_in_hse06_ev": 4.85, "gap_in_r2scan_ev": 3.75, "levels": [{"charges": "+1/0", "above_valence_edge_in_hse06_ev": 1.07, "below_conduction_edge_in_hse06_ev": 3.78, "above_valence_edge_in_r2scan_ev": 0.42, "notes_on_hse06": ["Here a carrier lies mainly on the film's atoms beyond the defect's first neighbours at charge +1, in a trap that the film has anyway or that the defect made."]}, {"charges": "0/−1", "above_valence_edge_in_hse06_ev": 3.85, "below_conduction_edge_in_hse06_ev": 1.0, "above_valence_edge_in_r2scan_ev": 3.02}, {"charges": "−1/−2", "above_valence_edge_in_hse06_ev": 2.97, "below_conduction_edge_in_hse06_ev": 1.89, "above_valence_edge_in_r2scan_ev": 2.2}, {"charges": "0/−2", "above_valence_edge_in_hse06_ev": 3.41, "below_conduction_edge_in_hse06_ev": 1.44, "above_valence_edge_in_r2scan_ev": 2.61}], "vertical_levels": [{"from_charge": "−1", "to_charge": "0", "above_valence_edge_in_hse06_ev": 2.18, "below_conduction_edge_in_hse06_ev": 2.67}, {"from_charge": "−1", "to_charge": "−2", "above_valence_edge_in_hse06_ev": 4.39, "below_conduction_edge_in_hse06_ev": 0.46}, {"from_charge": "−2", "to_charge": "−1", "above_valence_edge_in_hse06_ev": 1.14, "below_conduction_edge_in_hse06_ev": 3.71}], "u_by_charge_in_hse06_ev": {"−1": -0.89}, "states_in_hse06": [{"charge": "+1", "unpaired_electrons": 1, "carriers": "some trapped elsewhere in the film", "lowest_of_the_charges_tried_at_fermi_levels": "below 1.07 eV", "formation_energy_in_r2scan_ev": 5.58, "correction_included_in_hse06_ev": 0.03, "bonds_of_the_added_Sb": "O at 1.86, O at 1.88, O at 1.90, O at 1.95, O at 2.02 Å", "atoms_with_most_spin": [{"atom": "O50", "spin": 0.66, "from_the_added_atom_angstrom": 4.3, "bonds": "Ta at 2.00, Ta at 2.05 Å"}, {"atom": "O61", "spin": 0.33, "from_the_added_atom_angstrom": 3.7, "bonds": "Ta at 1.90, Ta at 2.09 Å"}], "other_minima": [{"uncorrected_energy_over_this_in_hse06_ev": 0.58, "unpaired_electrons": 1, "carriers": "on or beside the defect"}, {"uncorrected_energy_over_this_in_hse06_ev": 0.77, "unpaired_electrons": 1, "carriers": "on or beside the defect"}], "unpaired_electrons_tried_in_either_method": [1], "starts": {"HSE06": 3, "r²SCAN": 8}, "largest_force_ev_per_angstrom": 0.033, "relaxed_positions_of_atoms_that_moved_over_0.15_angstrom": {"O2": [5.2, 2.97, 1.63], "O27": [3.68, 1.73, 3.57], "O50": [0.6, 5.78, 2.15], "O61": [0.0, 3.87, 1.2], "O67": [2.0, 7.82, 2.79], "O73": [2.67, 10.23, 3.99], "Ta93": [10.18, 4.95, 1.27], "Ta96": [2.49, 5.96, 2.93]}}, {"charge": "0", "unpaired_electrons": 0, "lowest_of_the_charges_tried_at_fermi_levels": "above 1.07 eV and below 3.41 eV", "formation_energy_in_r2scan_ev": 6.0, "bonds_of_the_added_Sb": "O at 1.86, O at 1.88, O at 1.90, O at 1.95, O at 2.01 Å", "unpaired_electrons_tried_in_either_method": [0], "starts": {"HSE06": 1, "r²SCAN": 8}, "largest_force_ev_per_angstrom": 0.027}, {"charge": "−1", "unpaired_electrons": 1, "carriers": "on or beside the defect", "formation_energy_in_r2scan_ev": 9.02, "correction_included_in_hse06_ev": 0.07, "bonds_of_the_added_Sb": "O at 1.93, O at 1.96, O at 1.96, O at 2.05, O at 2.40 Å", "atoms_with_most_spin": [{"atom": "Sb105", "spin": 0.35}, {"atom": "O27", "spin": 0.17, "from_the_added_atom_angstrom": 2.0, "bonds": "Ta at 1.95, Sb at 1.96 Å"}, {"atom": "O44", "spin": 0.14, "from_the_added_atom_angstrom": 2.0, "bonds": "Ta at 1.83, Sb at 2.05 Å"}], "unpaired_electrons_tried_in_either_method": [1], "starts": {"HSE06": 1, "r²SCAN": 10}, "largest_force_ev_per_angstrom": 0.025, "relaxed_positions_of_atoms_that_moved_over_0.15_angstrom": {"O15": [0.55, 10.3, 2.19], "O16": [1.27, 1.51, 1.9], "O44": [3.32, 2.54, -0.21], "Sb105": [3.47, 2.47, 1.83]}}, {"charge": "−2", "unpaired_electrons": 0, "carriers": "on or beside the defect", "lowest_of_the_charges_tried_at_fermi_levels": "above 3.41 eV", "formation_energy_in_r2scan_ev": 11.22, "correction_included_in_hse06_ev": 0.22, "bonds_of_the_added_Sb": "O at 1.94, O at 1.97, O at 1.98, O at 2.47 Å", "other_minima": [{"uncorrected_energy_over_this_in_hse06_ev": 0.28, "unpaired_electrons": 0}], "unpaired_electrons_tried_in_either_method": [0, 2], "starts": {"HSE06": 2, "r²SCAN": 28}, "largest_force_ev_per_angstrom": 0.008, "relaxed_positions_of_atoms_that_moved_over_0.15_angstrom": {"O2": [5.41, 2.85, 1.77], "O5": [6.24, 1.02, 4.43], "O6": [5.77, 6.75, 9.27], "O7": [4.13, 5.41, 6.05], "O15": [0.57, 10.24, 2.17], "O16": [1.21, 1.45, 1.97], "O18": [6.32, 3.91, 9.59], "O19": [5.98, 5.22, 0.65], "O20": [3.12, 7.35, 7.86], "O22": [1.93, 0.18, 10.76], "O29": [0.88, 9.54, 8.05], "O30": [2.86, 4.14, 2.19], "O31": [4.86, 0.4, 10.35], "O37": [-0.08, 9.68, 10.79], "O38": [4.65, -0.2, 1.95], "O42": [10.83, 7.95, 3.15], "O44": [4.16, 3.13, -0.64], "O49": [0.98, 4.65, 9.46], "O53": [8.39, 5.38, 8.25], "O56": [1.82, 2.15, 8.95], "O63": [2.79, 10.93, 8.76], "O64": [1.35, 7.7, 9.78], "O74": [3.76, 4.76, 8.49], "Ta76": [1.13, 9.2, 3.62], "Ta77": [4.54, -0.01, 3.89], "Ta78": [1.67, 9.67, 9.86], "Ta80": [3.4, 1.63, 9.87], "Ta84": [4.98, 5.25, 10.09], "Ta89": [6.97, 3.76, 1.46], "Ta90": [2.88, 6.94, 6.09], "Ta96": [2.43, 5.85, 2.83], "Ta100": [6.54, 8.56, 8.95], "Sb105": [3.51, 2.32, 1.77]}}]}